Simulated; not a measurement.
{"formula": "Rb4Pm3TmS8", "space_group": "R-3m", "property": "refractive index and optical absorption", "method": {"name": "r²SCAN+rVV10 by independent particles, moved to HSE06's gap, without excitons, local fields, phonons or spin–orbit coupling", "program": "our DFT code", "known_error": "We have no test with 4f electrons held in the core, and in our tests on 54 other crystals with direct gaps over 1.2 eV, it missed the refractive index measured below the gap by 3% on average."}, "notes": ["The 4f electrons of Pm and Tm are held in the core, so every transition from or to them is missing, and the real crystal can absorb light below these onsets.", "The onsets share the error of HSE06's gap. In our tests on six semiconductors with 4f electrons in the core, HSE06's gap was narrower than the measured one, mostly an edge of absorption, by 0.35 eV on average and by up to 0.6.", "The remaining notes are on the crystal's structure and ground state.", "Pm and Tm are calculated as trivalent, with their 4f electrons held in the core, so those moments and levels are left out. Their PAW files are pslibrary's, regenerated with an added f projector that was set by agreement with VASP.", "Tm's empty 4f level may really lie below the conduction band, and narrow the gap.", "The gap in r²SCAN+rVV10 is usually too narrow, unless a real 4f level lies inside it."], "structure": {"cell": {"a": 8.233, "c": 22.862}, "sites": [["Rb", "3a", 0, 0, 0], ["Rb", "9e", 0.5, 0, 0], ["Pm", "9d", 0.5, 0, 0.5], ["Tm", "3b", 0, 0, 0.5], ["S", "6c", 0, 0, 0.2333], ["S", "18h", 0.1619, 0.8381, 0.5652]], "relaxed_in": "r²SCAN+rVV10", "starting_structure": "a calculated one from the Alexandria database"}, "values": {"refractive_index_at_long_wavelengths": 2.16, "electronic_permittivity": 4.67, "refractive_index_at_589_nm": 2.27, "refractive_index_at_589_nm_by_polarisation": {"across c": 2.31, "along c": 2.18}, "birefringence_at_long_wavelengths": 0.099, "birefringence_at_589_nm": 0.127, "abbe_number": 14, "onset_of_direct_absorption_at_1_per_μm_eV": 3.6, "onset_above_band_gap_eV": 0.49, "onset_of_direct_absorption_at_10_per_μm_eV": 3.76, "direct_absorption_at_589_nm_per_μm": 0, "efficiency_of_an_ideal_solar_cell_0.5_μm_thick_by_direct_absorption_percent": 0.9}, "ground_state": {"method": "r²SCAN+rVV10", "program": "our DFT code", "energy_above_hull_meV_per_atom": 6, "magnetic_order_without_4f_moments": "none"}, "notes_on_the_results": {"notes": ["Every transition is moved up by 0.59 eV, which makes the least direct gap 3.10 eV, as in HSE06. That is also its band gap. The calculated cell is nearly 4 copies of a smaller one, whose bands it folds together, so the least direct gap here may be an indirect gap of that smaller cell.", "The transition across r²SCAN+rVV10's least direct gap, at Γ in this cell's folded zone, is forbidden or nearly so: its Kane energy 2|p|²/m is under 0.01 eV. The first transition at that point whose mean Kane energy is 1 eV or more lies 0.51 eV higher.", "Direct absorption that is under 1 per μm, but can still matter in a thick piece, begins at the least direct gap of 3.10 eV.", "The polarisations' onsets lie close together: their spread, from where one reaches 1 per μm to where all do, is 0.04 eV.", "Up to 10 eV, the mean ε₂, smoothed by 0.1 eV, has peaks of 6.0 at 4.5 eV and 7.6 at 7.1 eV.", "Sunlight (AM1.5G) offers 1.3 mA/cm² above the band gap of 3.10 eV, of which a film 500 nm thick on a mirror, with no reflection at its front, absorbs 0.4. With only the radiative loss of a perfect absorber with that gap, a film's efficiency would be 0.9%."]}, "run_times": {"this_property": ["Our DFT code, HSE06 single point with band energies (16 atoms, 25 k-points, bands at 3 k-points): 1.9 min on 16 vCPUs (Intel Xeon).", "Our DFT code, r²SCAN+rVV10 single point with independent-particle optics (16 atoms, 50 k-points, 164 bands, k·p interpolation between the k-points): 41 s on 4 vCPUs (AMD EPYC).", "Our DFT code, r²SCAN+rVV10 single point with independent-particle optics (16 atoms, 50 k-points, 1 k-point for the optics, 55 empty bands): 22 s on 4 vCPUs (AMD EPYC).", "Together these used 35 vCPU-minutes."]}}